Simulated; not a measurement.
{"material": "BeCu on BeTe(110)", "family": "metallic compounds on III–V and II–VI semiconductors", "design": {"semiconductor": "BeTe", "face": "(110)", "contact": "BeCu"}, "name": "BeCu on BeTe(110)", "semiconductor": "BeTe", "semiconductor_face": "(110)", "contact": "BeCu", "contact_structure": "relaxed from COD 9008807", "contact_space_group": "Pm-3m", "spin": "none, so any magnetic order is left out", "terminating_element": null, "segregated_element": null, "method": "Periodic cells of alternating semiconductor and contact, each with two interfaces and its own orientation of the contact, which takes the strain. The learned potential PET-MAD chose each cell's endings and arrangement. Our DFT code then relaxed all but the semiconductor's middle in r²SCAN (PAW, 480 eV). A barrier joins r²SCAN's Fermi level to the bulk's HSE06 band edges through the electrostatic potential in that middle, with spin–orbit coupling in the valence edge. It and the interface energy are means of the cell's two interfaces. The interface energy is against the bulk semiconductor and the strained contact, whose strain energy is the learned potential's, at the chemical potentials given, which are in the middle of any range that is left free, and against the pure element for any added atoms. That with no reservoir has each cell at the potentials that favour it least, of those that the two crystals allow. A relaxation has settled once its forces are under 0.12 eV/Å and the next step promises under 0.03 eV, or once they are under 0.35 eV/Å and two steps have gained under 0.03 eV.", "check_against_measurements": {"summary": "This method failed its comparison with measurements on such contacts. Against 47 published barriers of cleanly laid contacts on III–V crystals, nearly all pure metals and two on an antimony-covered face, it was 0.30 eV off (root mean square), and 0.19 eV too low on average. The difference between two contacts on one crystal was 0.22 eV off, which is worse than the 0.17 eV of predicting none, though the difference between two semiconductors under one metal did beat that. These compounds, the ordered alloys and interface energies are unchecked. So these values are this method's, and aren't known to be a real contact's.", "properties": {}}, "notes": ["every interface is clean and at 0 K; the search lets the outer 3 to 4 Å of each crystal mix, which for a reactive metal can take up most or all of the contact, as that may be only 11 Å thick", "the search is short and can miss the lowest arrangement, and the barriers have no image lowering or band bending", "the k-mesh is shifted to leave out the zone's centre, so states at a band's very edge aren't sampled; a negative barrier means that the Fermi level lies in the band, and its size is rough", "VASP supplied the band edges' small steps from the k-mesh to the true extrema, and the spin–orbit shift", "the comparison with measurements above has no II–VI crystal; in a separate one, electron barriers on ZnS, ZnTe and CdTe were nearly 0.4 eV too low"], "electron_barrier_eV": 1.46, "hole_barrier_eV": 0.95, "hse06_band_gap_eV": 2.41, "interface_energy_J_per_m2": 1.64, "interface_energy_with_no_reservoir_J_per_m2": 1.73, "values_are": "means over the cells", "cells_without_a_result": 0, "barrier_standard_error_eV": 0.12, "barrier_standard_error_is": "from these cells' scatter", "chemical_potentials_against_the_elements_eV": {"Be": -0.11, "Te": -0.82, "Cu": -0.11}, "cells": [{"contact_face": "(110)", "contact_strains_percent": [-0.2, -0.2], "area_angstrom2": 90.6, "formula": "Be115Cu63Te52", "electron_barrier_eV": 1.29, "hole_barrier_eV": 1.12, "interface_energy_J_per_m2": 1.65, "k_mesh": [4, 2, 1], "largest_force_eV_per_angstrom": 0.03, "relaxation_settled": true, "thickest_mixed_layer_angstrom": 0.0, "contact_atoms": 126, "contact_atoms_over_3.6_angstrom_from_the_semiconductors": 90, "structure_from_the_learned_potential": {"lattice_angstrom": [[8.005, 0.0, 0.0], [0.0, 11.32, 0.0], [-0.904, -3.158, 39.556]], "species": ["Cu", "Be", "Cu", "Cu", "Be", "Cu", "Cu", "Be", "Cu", "Be", "Be", "Cu", "Be", "Cu", "Cu", "Be", "Be", "Be", "Be", "Be", "Be", "Cu", "Be", "Cu", "Cu", "Be", "Be", "Cu", "Be", "Be", "Cu", "Cu", "Cu", "Cu", "Be", "Cu", "Be", "Be", "Be", "Be", "Te", "Te", "Te", "Te", "Te", "Te", "Te", "Te", "Be", "Be", "Be", "Be", "Be", "Be", "Be", "Be", "Te", "Te", "Te", "Te", "Te", "Te", "Te", "Te", "Be", "Be", "Be", "Be", "Te", "Te", "Te", "Te", "Be", "Be", "Be", "Be", "Te", "Te", "Te", "Te", "Be", "Be", "Be", "Be", "Te", "Te", "Te", "Te", "Be", "Be", "Be", "Be", "Te", "Te", "Te", "Te", "Be", "Be", "Be", "Be", "Te", "Te", "Te", "Te", "Be", "Be", "Be", "Be", "Te", "Te", "Te", "Te", "Be", "Be", "Be", "Be", "Te", "Te", "Te", "Te", "Be", "Be", "Be", "Be", "Be", "Be", "Be", "Be", "Te", "Te", "Te", "Te", "Te", "Te", "Te", "Te", "Be", "Be", "Be", "Be", "Cu", "Be", "Cu", "Cu", "Cu", "Be", "Cu", "Be", "Cu", "Be", "Be", "Cu", "Cu", "Be", "Cu", "Be", "Be", "Be", "Be", "Be", "Be", "Cu", "Cu", "Be", "Cu", "Be", "Cu", "Be", "Be", "Cu", "Cu", "Be", "Cu", "Cu", "Be", "Cu", "Cu", "Be", "Cu", "Be", "Cu", "Be", "Cu", "Be", "Cu", "Be", "Cu", "Be", "Cu", "Be", "Cu", "Be", "Cu", "Be", "Cu", "Be", "Cu", "Be", "Cu", "Be", "Cu", "Be", "Cu", "Be", "Cu", "Be", "Cu", "Be", "Cu", "Be", "Cu", "Be", "Cu", "Be", "Cu", "Be", "Cu", "Be", "Cu", "Be", "Cu", "Be", "Cu", "Be", "Cu", "Be", "Cu", "Be", "Cu", "Be"], "cartesian_positions_angstrom": [[5.741, 7.338, -16.191], [1.753, 1.675, -16.061], [7.545, 2.328, -16.047], [1.292, 8.62, -16.038], [5.307, 2.966, -16.018], [0.43, 11.105, -16.023], [3.992, 1.058, -15.998], [0.833, 4.206, -15.984], [2.17, 6.071, -15.979], [6.211, 0.392, -15.978], [4.397, 5.485, -15.989], [3.084, 3.573, -15.98], [3.535, 7.943, -15.976], [4.853, 9.845, -15.959], [6.627, 4.871, -15.958], [7.089, 9.199, -15.938], [2.643, 10.517, -15.906], [7.965, 6.766, -15.894], [5.354, 8.454, -14.282], [7.909, 1.087, -14.23], [1.73, 7.364, -14.2], [1.3, 2.888, -14.18], [6.165, 6.27, -14.22], [5.731, 1.674, -14.167], [4.92, 4.209, -14.179], [0.925, 9.881, -14.176], [7.064, 3.497, -14.162], [3.092, 9.17, -14.135], [2.674, 4.788, -14.124], [3.528, 2.302, -14.119], [6.676, 10.515, -14.119], [2.156, 0.554, -14.104], [3.916, 6.707, -14.089], [0.385, 5.49, -14.08], [4.384, 11.141, -14.069], [7.535, 7.985, -13.96], [5.887, 2.809, -12.195], [2.022, 8.476, -12.182], [6.071, 8.303, -12.1], [2.078, 2.565, -12.078], [0.061, 4.076, -11.908], [4.139, 9.873, -11.859], [8.002, 9.87, -11.837], [3.886, 4.258, -11.81], [1.996, 7.109, -10.084], [5.976, 1.454, -10.072], [6.028, 7.017, -10.029], [2.016, 1.348, -9.987], [0.039, 5.674, -9.963], [7.967, 11.393, -9.904], [4.029, 11.342, -9.893], [3.98, 5.741, -9.889], [1.988, 8.482, -8.022], [6.005, 2.828, -8.018], [6.014, 8.461, -8.01], [2.009, 2.818, -7.997], [0.016, 4.234, -8.013], [7.991, 9.899, -7.996], [3.999, 4.241, -7.989], [4.013, 9.872, -7.987], [6.004, 7.075, -6.004], [6.004, 1.415, -6.004], [2.001, 7.075, -6.004], [2.001, 1.415, -6.004], [0.0, 0.0, -6.004], [0.0, 5.66, -6.004], [4.002, 0.0, -6.004], [4.002, 5.66, -6.004], [0.0, 9.905, -4.002], [0.0, 4.245, -4.002], [4.002, 9.905, -4.002], [4.002, 4.245, -4.002], [2.001, 2.83, -4.002], [2.001, 8.49, -4.002], [6.004, 2.83, -4.002], [6.004, 8.49, -4.002], [2.001, 1.415, -2.001], [2.001, 7.075, -2.001], [6.004, 1.415, -2.001], [6.004, 7.075, -2.001], [4.002, 5.66, -2.001], [4.002, 0.0, -2.001], [0.0, 5.66, -2.001], [0.0, 0.0, -2.001], [4.002, 4.245, 0.0], [4.002, 9.905, 0.0], [0.0, 4.245, 0.0], [0.0, 9.905, 0.0], [6.004, 8.49, 0.0], [6.004, 2.83, 0.0], [2.001, 8.49, 0.0], [2.001, 2.83, 0.0], [6.004, 7.075, 2.001], [6.004, 1.415, 2.001], [2.001, 7.075, 2.001], [2.001, 1.415, 2.001], [0.0, 0.0, 2.001], [0.0, 5.66, 2.001], [4.002, 0.0, 2.001], [4.002, 5.66, 2.001], [0.0, 9.905, 4.002], [0.0, 4.245, 4.002], [4.002, 9.905, 4.002], [4.002, 4.245, 4.002], [2.001, 2.83, 4.002], [2.001, 8.49, 4.002], [6.004, 2.83, 4.002], [6.004, 8.49, 4.002], [2.001, 1.415, 6.004], [2.001, 7.075, 6.004], [6.004, 1.415, 6.004], [6.004, 7.075, 6.004], [4.002, 5.66, 6.004], [4.002, 0.0, 6.004], [0.0, 5.66, 6.004], [0.0, 0.0, 6.004], [3.994, 9.902, 7.991], [4.009, 4.212, 7.988], [7.986, 4.24, 7.998], [0.011, 9.893, 8.012], [2.004, 8.478, 7.997], [6.009, 2.801, 8.01], [5.999, 8.489, 8.018], [1.984, 2.824, 8.021], [3.97, 11.404, 9.89], [4.02, 5.681, 9.897], [7.959, 5.734, 9.907], [0.03, 11.334, 9.96], [2.008, 7.01, 9.986], [6.019, 1.357, 10.026], [5.967, 7.116, 10.071], [1.987, 1.452, 10.081], [3.877, 9.921, 11.811], [7.985, 4.208, 11.838], [4.125, 4.208, 11.862], [0.055, 9.741, 11.908], [2.068, 8.233, 12.072], [6.06, 2.642, 12.098], [2.008, 2.816, 12.183], [5.883, 8.475, 12.194], [7.527, 2.313, 13.965], [4.373, 5.472, 14.078], [0.372, 11.139, 14.092], [3.907, 1.037, 14.096], [2.141, 6.201, 14.112], [3.511, 7.955, 14.121], [6.663, 4.843, 14.12], [2.66, 10.44, 14.129], [3.083, 3.5, 14.138], [7.053, 9.145, 14.164], [0.914, 4.206, 14.18], [4.908, 9.856, 14.181], [5.717, 7.328, 14.164], [6.156, 0.602, 14.225], [1.287, 8.539, 14.182], [1.718, 1.692, 14.202], [7.892, 6.741, 14.231], [5.346, 2.783, 14.285], [7.952, 1.091, 15.903], [2.63, 4.845, 15.908], [7.077, 3.526, 15.939], [6.615, 10.517, 15.962], [4.842, 4.172, 15.964], [3.522, 2.27, 15.98], [3.07, 9.225, 15.985], [4.386, 11.13, 15.995], [2.159, 0.399, 15.986], [6.193, 6.044, 15.973], [0.821, 9.853, 15.991], [3.976, 6.71, 15.997], [0.414, 5.437, 16.026], [5.293, 8.615, 16.019], [1.28, 2.947, 16.044], [7.531, 7.977, 16.055], [1.737, 7.33, 16.06], [5.728, 1.664, 16.194], [0.401, 11.122, 17.868], [2.617, 10.476, 17.891], [4.835, 9.848, 17.898], [7.056, 9.256, 17.9], [1.282, 8.61, 17.902], [3.504, 7.965, 17.876], [7.518, 2.3, 17.895], [1.738, 1.669, 17.889], [3.943, 1.041, 17.908], [6.19, 0.358, 17.939], [6.628, 4.81, 17.866], [0.839, 4.192, 17.92], [3.055, 3.574, 17.87], [5.265, 2.976, 17.934], [5.745, 7.336, 17.869], [7.977, 6.694, 17.906], [2.198, 6.056, 17.872], [4.421, 5.437, 17.881], [6.626, 10.47, 19.808], [0.843, 9.858, 19.789], [3.064, 9.214, 19.786], [5.296, 8.586, 19.783], [7.518, 7.967, 19.77], [1.735, 7.317, 19.763], [5.735, 1.666, 19.761], [7.954, 1.048, 19.786], [2.178, 0.419, 19.782], [4.401, 11.098, 19.797], [4.841, 4.208, 19.79], [7.063, 3.555, 19.779], [1.286, 2.931, 19.784], [3.511, 2.314, 19.772], [3.958, 6.716, 19.755], [6.183, 6.08, 19.766], [0.393, 5.441, 19.789], [2.618, 4.828, 19.78], [4.855, 9.844, 21.691], [7.092, 9.204, 21.663], [1.314, 8.568, 21.678], [3.533, 7.945, 21.671], [5.74, 7.323, 21.685], [7.953, 6.709, 21.64], [3.943, 1.048, 21.669], [6.165, 0.448, 21.664], [0.396, 11.124, 21.664], [2.62, 10.476, 21.675], [3.051, 3.562, 21.654], [5.294, 2.884, 21.612], [7.509, 2.318, 21.701], [1.724, 1.674, 21.674], [2.163, 6.086, 21.687], [4.371, 5.496, 21.627], [6.624, 4.818, 21.666], [0.844, 4.182, 21.675]]}, "structure_relaxed_in_r2scan": {"lattice_angstrom": [[8.005, 0.0, 0.0], [0.0, 11.32, 0.0], [-0.871, -3.137, 39.558]], "species": ["Cu", "Be", "Cu", "Cu", "Be", "Cu", "Cu", "Be", "Cu", "Be", "Be", "Cu", "Be", "Cu", "Cu", "Be", "Be", "Be", "Be", "Be", "Be", "Cu", "Be", "Cu", "Cu", "Be", "Be", "Cu", "Be", "Be", "Cu", "Cu", "Cu", "Cu", "Be", "Cu", "Be", "Be", "Be", "Be", "Te", "Te", "Te", "Te", "Te", "Te", "Te", "Te", "Be", "Be", "Be", "Be", "Be", "Be", "Be", "Be", "Te", "Te", "Te", "Te", "Te", "Te", "Te", "Te", "Be", "Be", "Be", "Be", "Te", "Te", "Te", "Te", "Be", "Be", "Be", "Be", "Te", "Te", "Te", "Te", "Be", "Be", "Be", "Be", "Te", "Te", "Te", "Te", "Be", "Be", "Be", "Be", "Te", "Te", "Te", "Te", "Be", "Be", "Be", "Be", "Te", "Te", "Te", "Te", "Be", "Be", "Be", "Be", "Te", "Te", "Te", "Te", "Be", "Be", "Be", "Be", "Te", "Te", "Te", "Te", "Be", "Be", "Be", "Be", "Be", "Be", "Be", "Be", "Te", "Te", "Te", "Te", "Te", "Te", "Te", "Te", "Be", "Be", "Be", "Be", "Cu", "Be", "Cu", "Cu", "Cu", "Be", "Cu", "Be", "Cu", "Be", "Be", "Cu", "Cu", "Be", "Cu", "Be", "Be", "Be", "Be", "Be", "Be", "Cu", "Cu", "Be", "Cu", "Be", "Cu", "Be", "Be", "Cu", "Cu", "Be", "Cu", "Cu", "Be", "Cu", "Cu", "Be", "Cu", "Be", "Cu", "Be", "Cu", "Be", "Cu", "Be", "Cu", "Be", "Cu", "Be", "Cu", "Be", "Cu", "Be", "Cu", "Be", "Cu", "Be", "Cu", "Be", "Cu", "Be", "Cu", "Be", "Cu", "Be", "Cu", "Be", "Cu", "Be", "Cu", "Be", "Cu", "Be", "Cu", "Be", "Cu", "Be", "Cu", "Be", "Cu", "Be", "Cu", "Be", "Cu", "Be", "Cu", "Be", "Cu", "Be"], "cartesian_positions_angstrom": [[5.728, 7.326, -16.188], [1.738, 1.668, -16.102], [7.531, 2.321, -16.05], [1.28, 8.607, -16.058], [5.301, 2.965, -16.024], [0.416, 11.11, -16.027], [3.978, 1.056, -15.994], [0.834, 4.197, -15.996], [2.156, 6.073, -15.973], [6.198, 0.383, -15.943], [4.384, 5.47, -16.009], [3.088, 3.544, -15.984], [3.519, 7.95, -15.986], [4.843, 9.835, -15.975], [6.632, 4.864, -15.966], [7.078, 9.192, -15.921], [2.638, 10.502, -15.901], [7.96, 6.756, -15.896], [5.356, 8.456, -14.286], [7.895, 1.096, -14.222], [1.718, 7.36, -14.192], [1.312, 2.885, -14.21], [6.174, 6.265, -14.215], [5.725, 1.688, -14.157], [4.917, 4.21, -14.18], [0.912, 9.87, -14.215], [7.064, 3.474, -14.179], [3.078, 9.159, -14.124], [2.663, 4.795, -14.178], [3.524, 2.294, -14.101], [6.663, 10.504, -14.101], [2.147, 0.546, -14.117], [3.92, 6.695, -14.132], [0.375, 5.462, -14.085], [4.381, 11.15, -14.096], [7.532, 7.978, -13.97], [5.908, 2.832, -12.211], [2.009, 8.471, -12.193], [6.102, 8.313, -12.113], [2.074, 2.572, -12.092], [0.073, 4.102, -11.883], [4.158, 9.866, -11.87], [8.022, 9.905, -11.825], [3.889, 4.272, -11.816], [2.004, 7.116, -10.066], [5.99, 1.462, -10.064], [6.038, 7.028, -10.022], [2.031, 1.357, -9.984], [0.041, 5.674, -9.956], [7.983, 11.407, -9.903], [4.044, 11.34, -9.916], [3.989, 5.747, -9.897], [1.995, 8.492, -8.032], [6.007, 2.834, -8.03], [6.017, 8.47, -8.021], [2.017, 2.823, -8.011], [0.019, 4.234, -7.994], [7.995, 9.906, -7.985], [4.004, 4.249, -7.981], [4.018, 9.882, -7.982], [6.004, 7.075, -6.004], [6.004, 1.415, -6.004], [2.001, 7.075, -6.004], [2.001, 1.415, -6.004], [0.0, 0.0, -6.004], [0.0, 5.66, -6.004], [4.002, 0.0, -6.004], [4.002, 5.66, -6.004], [0.0, 9.905, -4.002], [0.0, 4.245, -4.002], [4.002, 9.905, -4.002], [4.002, 4.245, -4.002], [2.001, 2.83, -4.002], [2.001, 8.49, -4.002], [6.004, 2.83, -4.002], [6.004, 8.49, -4.002], [2.001, 1.415, -2.001], [2.001, 7.075, -2.001], [6.004, 1.415, -2.001], [6.004, 7.075, -2.001], [4.002, 5.66, -2.001], [4.002, 0.0, -2.001], [0.0, 5.66, -2.001], [0.0, 0.0, -2.001], [4.002, 4.245, 0.0], [4.002, 9.905, 0.0], [0.0, 4.245, 0.0], [0.0, 9.905, 0.0], [6.004, 8.49, 0.0], [6.004, 2.83, 0.0], [2.001, 8.49, 0.0], [2.001, 2.83, 0.0], [6.004, 7.075, 2.001], [6.004, 1.415, 2.001], [2.001, 7.075, 2.001], [2.001, 1.415, 2.001], [0.0, 0.0, 2.001], [0.0, 5.66, 2.001], [4.002, 0.0, 2.001], [4.002, 5.66, 2.001], [0.0, 9.905, 4.002], [0.0, 4.245, 4.002], [4.002, 9.905, 4.002], [4.002, 4.245, 4.002], [2.001, 2.83, 4.002], [2.001, 8.49, 4.002], [6.004, 2.83, 4.002], [6.004, 8.49, 4.002], [2.001, 1.415, 6.004], [2.001, 7.075, 6.004], [6.004, 1.415, 6.004], [6.004, 7.075, 6.004], [4.002, 5.66, 6.004], [4.002, 0.0, 6.004], [0.0, 5.66, 6.004], [0.0, 0.0, 6.004], [3.995, 9.903, 7.981], [4.01, 4.218, 7.983], [7.987, 4.241, 7.983], [0.011, 9.89, 7.993], [2.008, 8.479, 8.012], [6.009, 2.806, 8.022], [5.999, 8.49, 8.031], [1.988, 2.83, 8.032], [3.971, 11.395, 9.899], [4.028, 5.674, 9.917], [7.964, 5.73, 9.906], [0.031, 11.33, 9.954], [2.011, 7.005, 9.985], [6.021, 1.354, 10.019], [5.975, 7.111, 10.063], [1.991, 1.449, 10.065], [3.866, 9.906, 11.81], [7.994, 4.217, 11.826], [4.136, 4.188, 11.873], [0.05, 9.754, 11.88], [2.05, 8.218, 12.09], [6.077, 2.622, 12.116], [1.992, 2.8, 12.194], [5.896, 8.483, 12.206], [7.525, 2.313, 13.979], [4.372, 5.481, 14.088], [0.367, 11.118, 14.078], [3.91, 1.031, 14.116], [2.128, 6.211, 14.116], [3.505, 7.964, 14.11], [6.648, 4.844, 14.11], [2.652, 10.463, 14.179], [3.066, 3.497, 14.135], [7.05, 9.125, 14.184], [0.903, 4.212, 14.204], [4.906, 9.862, 14.171], [5.71, 7.344, 14.151], [6.153, 0.604, 14.216], [1.293, 8.547, 14.206], [1.71, 1.682, 14.194], [7.88, 6.756, 14.219], [5.343, 2.787, 14.285], [7.953, 1.09, 15.891], [2.624, 4.849, 15.908], [7.078, 3.532, 15.93], [6.627, 10.518, 15.966], [4.837, 4.178, 15.969], [3.519, 2.278, 15.981], [3.08, 9.211, 15.993], [4.391, 11.127, 15.99], [2.156, 0.412, 15.991], [6.189, 6.056, 15.956], [0.832, 9.862, 15.991], [3.97, 6.714, 15.974], [0.412, 5.453, 16.011], [5.287, 8.624, 16.019], [1.276, 2.948, 16.048], [7.528, 7.979, 16.057], [1.736, 7.333, 16.106], [5.728, 1.667, 16.194], [0.414, 11.133, 17.861], [2.624, 10.483, 17.891], [4.839, 9.852, 17.893], [7.06, 9.259, 17.912], [1.274, 8.628, 17.906], [3.502, 7.962, 17.892], [7.519, 2.303, 17.9], [1.742, 1.671, 17.89], [3.961, 1.051, 17.903], [6.193, 0.35, 17.936], [6.626, 4.818, 17.858], [0.832, 4.212, 17.916], [3.053, 3.571, 17.877], [5.263, 3.004, 17.935], [5.744, 7.335, 17.861], [7.988, 6.692, 17.914], [2.202, 6.042, 17.874], [4.422, 5.439, 17.88], [6.625, 10.476, 19.798], [0.847, 9.874, 19.804], [3.066, 9.217, 19.788], [5.297, 8.59, 19.779], [7.515, 7.966, 19.777], [1.744, 7.322, 19.74], [5.748, 1.674, 19.734], [7.962, 1.052, 19.789], [2.19, 0.429, 19.763], [4.408, 11.1, 19.804], [4.849, 4.213, 19.806], [7.069, 3.563, 19.779], [1.293, 2.94, 19.776], [3.519, 2.308, 19.78], [3.961, 6.718, 19.762], [6.186, 6.091, 19.753], [0.396, 5.444, 19.804], [2.623, 4.837, 19.78], [4.857, 9.843, 21.701], [7.111, 9.223, 21.644], [1.331, 8.564, 21.674], [3.544, 7.95, 21.667], [5.76, 7.335, 21.692], [7.958, 6.718, 21.642], [3.953, 1.046, 21.676], [6.179, 0.466, 21.651], [0.39, 11.139, 21.664], [2.618, 10.493, 21.651], [3.083, 3.574, 21.645], [5.313, 2.869, 21.613], [7.535, 2.332, 21.698], [1.747, 1.68, 21.675], [2.172, 6.1, 21.679], [4.378, 5.514, 21.626], [6.634, 4.828, 21.656], [0.861, 4.184, 21.676]]}}, {"contact_face": "(110)", "contact_strains_percent": [-0.2, -0.2], "area_angstrom2": 90.6, "formula": "Be114Cu64Te52", "electron_barrier_eV": 1.39, "hole_barrier_eV": 1.02, "interface_energy_J_per_m2": 1.66, "rough_electron_barriers_at_the_semiconductors_upper_and_lower_faces_from_the_field_in_its_middle_eV": [1.27, 1.5], "k_mesh": [4, 2, 1], "largest_force_eV_per_angstrom": 0.049, "relaxation_settled": true, "thickest_mixed_layer_angstrom": 0.0, "contact_atoms": 127, "contact_atoms_over_3.6_angstrom_from_the_semiconductors": 90, "structure_from_the_learned_potential": {"lattice_angstrom": [[8.005, 0.0, 0.0], [0.0, 11.32, 0.0], [-2.012, -0.442, 39.541]], "species": ["Cu", "Be", "Be", "Cu", "Be", "Be", "Cu", "Cu", "Cu", "Cu", "Cu", "Cu", "Be", "Be", "Be", "Be", "Cu", "Be", "Be", "Cu", "Be", "Be", "Be", "Cu", "Cu", "Be", "Be", "Be", "Cu", "Cu", "Cu", "Cu", "Cu", "Be", "Cu", "Be", "Cu", "Be", "Be", "Be", "Te", "Te", "Te", "Te", "Te", "Te", "Te", "Te", "Be", "Be", "Be", "Be", "Be", "Be", "Be", "Be", "Te", "Te", "Te", "Te", "Te", "Te", "Te", "Te", "Be", "Be", "Be", "Be", "Te", "Te", "Te", "Te", "Be", "Be", "Be", "Be", "Te", "Te", "Te", "Te", "Be", "Be", "Be", "Be", "Te", "Te", "Te", "Te", "Be", "Be", "Be", "Be", "Te", "Te", "Te", "Te", "Be", "Be", "Be", "Be", "Te", "Te", "Te", "Te", "Be", "Be", "Be", "Be", "Te", "Te", "Te", "Te", "Be", "Be", "Be", "Be", "Te", "Te", "Te", "Te", "Be", "Be", "Be", "Be", "Be", "Be", "Be", "Be", "Te", "Te", "Te", "Te", "Te", "Te", "Te", "Te", "Be", "Be", "Be", "Be", "Cu", "Cu", "Cu", "Be", "Cu", "Cu", "Cu", "Be", "Cu", "Be", "Be", "Be", "Be", "Cu", "Cu", "Be", "Be", "Be", "Be", "Be", "Be", "Cu", "Cu", "Be", "Be", "Cu", "Be", "Be", "Cu", "Cu", "Cu", "Be", "Cu", "Be", "Cu", "Cu", "Be", "Be", "Be", "Be", "Be", "Be", "Be", "Be", "Be", "Cu", "Cu", "Cu", "Cu", "Cu", "Cu", "Cu", "Cu", "Cu", "Be", "Be", "Be", "Be", "Be", "Be", "Be", "Be", "Be", "Cu", "Cu", "Cu", "Cu", "Cu", "Cu", "Cu", "Cu", "Cu", "Be", "Be", "Be", "Be", "Be", "Be", "Be", "Be", "Be", "Cu", "Cu", "Cu", "Cu", "Cu", "Cu", "Cu", "Cu", "Cu"], "cartesian_positions_angstrom": [[2.005, 1.757, -16.175], [6.007, 7.418, -16.054], [6.007, 3.578, -16.09], [2.006, 9.284, -16.055], [0.663, 3.627, -16.04], [3.348, 3.626, -16.037], [4.636, 9.293, -15.99], [7.38, 9.292, -15.99], [4.63, 1.71, -16.016], [7.385, 1.711, -16.018], [4.694, 5.497, -16.007], [7.322, 5.497, -16.009], [3.374, 7.386, -15.948], [0.639, 7.386, -15.948], [0.73, 11.171, -15.901], [3.281, 11.171, -15.9], [2.005, 5.518, -15.922], [6.009, 11.167, -15.864], [6.007, 9.333, -14.216], [2.002, 3.708, -14.215], [3.235, 1.758, -14.25], [0.771, 1.756, -14.25], [6.009, 1.676, -14.218], [7.253, 3.561, -14.222], [4.766, 3.559, -14.22], [3.219, 9.23, -14.159], [6.008, 5.544, -14.152], [0.791, 9.228, -14.159], [7.26, 7.432, -14.118], [4.754, 7.432, -14.114], [2.006, 7.32, -14.115], [7.385, 11.173, -14.047], [4.632, 11.177, -14.047], [0.536, 5.537, -14.066], [2.007, 11.264, -13.947], [3.473, 5.535, -14.065], [2.003, 2.236, -12.329], [6.007, 2.986, -12.207], [2.006, 8.482, -12.162], [6.006, 8.236, -12.098], [0.13, 4.243, -11.887], [3.883, 4.243, -11.887], [4.09, 9.85, -11.841], [7.927, 9.847, -11.84], [6.008, 1.487, -10.129], [2.007, 7.126, -10.066], [6.008, 7.024, -9.994], [2.005, 1.318, -9.957], [0.034, 5.72, -9.923], [3.979, 5.719, -9.923], [4.036, 11.383, -9.897], [7.978, 11.382, -9.898], [6.006, 2.823, -8.043], [2.003, 2.808, -8.012], [2.003, 8.5, -8.014], [6.006, 8.471, -7.994], [0.014, 4.236, -8.004], [3.995, 4.236, -8.003], [4.027, 9.89, -7.987], [7.986, 9.89, -7.987], [6.004, 7.075, -6.004], [6.004, 1.415, -6.004], [2.001, 7.075, -6.004], [2.001, 1.415, -6.004], [0.0, 0.0, -6.004], [0.0, 5.66, -6.004], [4.002, 0.0, -6.004], [4.002, 5.66, -6.004], [0.0, 9.905, -4.002], [0.0, 4.245, -4.002], [4.002, 9.905, -4.002], [4.002, 4.245, -4.002], [2.001, 2.83, -4.002], [2.001, 8.49, -4.002], [6.004, 2.83, -4.002], [6.004, 8.49, -4.002], [2.001, 1.415, -2.001], [2.001, 7.075, -2.001], [6.004, 1.415, -2.001], [6.004, 7.075, -2.001], [4.002, 5.66, -2.001], [4.002, 0.0, -2.001], [0.0, 5.66, -2.001], [0.0, 0.0, -2.001], [4.002, 4.245, 0.0], [4.002, 9.905, 0.0], [0.0, 4.245, 0.0], [0.0, 9.905, 0.0], [6.004, 8.49, 0.0], [6.004, 2.83, 0.0], [2.001, 8.49, 0.0], [2.001, 2.83, 0.0], [6.004, 7.075, 2.001], [6.004, 1.415, 2.001], [2.001, 7.075, 2.001], [2.001, 1.415, 2.001], [0.0, 0.0, 2.001], [0.0, 5.66, 2.001], [4.002, 0.0, 2.001], [4.002, 5.66, 2.001], [0.0, 9.905, 4.002], [0.0, 4.245, 4.002], [4.002, 9.905, 4.002], [4.002, 4.245, 4.002], [2.001, 2.83, 4.002], [2.001, 8.49, 4.002], [6.004, 2.83, 4.002], [6.004, 8.49, 4.002], [2.001, 1.415, 6.004], [2.001, 7.075, 6.004], [6.004, 1.415, 6.004], [6.004, 7.075, 6.004], [4.002, 5.66, 6.004], [4.002, 0.0, 6.004], [0.0, 5.66, 6.004], [0.0, 0.0, 6.004], [8.002, 4.242, 7.984], [4.0, 4.188, 7.997], [8.003, 9.87, 8.002], [4.0, 9.942, 8.011], [5.971, 8.492, 8.0], [2.026, 8.491, 8.0], [6.02, 2.803, 8.016], [1.978, 2.803, 8.017], [7.999, 5.823, 9.81], [3.998, 5.611, 9.933], [3.996, 11.448, 9.936], [8.0, 11.263, 9.975], [2.061, 7.056, 10.009], [5.934, 7.056, 10.008], [6.065, 1.402, 10.066], [1.93, 1.402, 10.066], [7.995, 4.471, 11.818], [3.994, 9.969, 11.866], [7.995, 9.644, 11.885], [3.995, 4.038, 11.926], [1.78, 2.733, 12.122], [6.21, 2.732, 12.122], [2.114, 8.29, 12.136], [5.874, 8.291, 12.136], [7.999, 2.93, 13.979], [2.564, 6.953, 14.043], [5.43, 6.953, 14.041], [3.996, 8.659, 14.117], [7.998, 6.9, 14.089], [2.699, 10.658, 14.149], [5.294, 10.66, 14.152], [3.996, 5.14, 14.12], [7.998, 10.795, 14.144], [1.478, 1.272, 14.133], [6.513, 1.272, 14.136], [6.75, 4.98, 14.127], [1.24, 4.982, 14.13], [2.678, 3.142, 14.15], [5.315, 3.142, 14.15], [6.713, 8.801, 14.219], [1.279, 8.799, 14.221], [3.995, 1.244, 14.226], [3.996, 6.903, 15.866], [1.357, 10.699, 15.954], [6.636, 10.7, 15.956], [2.635, 5.051, 15.92], [5.359, 5.052, 15.919], [6.696, 3.15, 15.925], [1.297, 3.15, 15.925], [7.999, 1.242, 15.96], [1.304, 6.932, 15.967], [6.689, 6.932, 15.967], [5.308, 8.82, 16.026], [2.686, 8.821, 16.026], [7.999, 5.036, 16.008], [3.996, 10.705, 16.045], [7.999, 8.83, 16.052], [3.996, 3.185, 16.015], [5.318, 1.27, 16.059], [2.674, 1.269, 16.058], [1.332, 5.057, 17.865], [1.308, 1.277, 17.88], [1.345, 8.813, 17.91], [6.66, 5.057, 17.865], [6.686, 1.277, 17.88], [6.648, 8.814, 17.91], [3.997, 5.034, 17.826], [3.996, 1.29, 17.901], [3.997, 8.828, 17.916], [7.999, 3.166, 17.84], [8.0, 10.702, 17.877], [7.999, 6.941, 17.873], [5.351, 3.178, 17.855], [5.34, 10.711, 17.905], [5.312, 6.926, 17.827], [2.643, 3.178, 17.855], [2.653, 10.71, 17.905], [2.682, 6.926, 17.827], [1.318, 3.168, 19.731], [1.333, 10.711, 19.795], [1.331, 6.948, 19.753], [6.675, 3.168, 19.731], [6.66, 10.711, 19.794], [6.662, 6.948, 19.754], [3.996, 3.17, 19.72], [3.996, 10.716, 19.804], [3.997, 6.944, 19.755], [8.0, 1.271, 19.757], [7.999, 8.831, 19.775], [7.999, 5.066, 19.759], [5.325, 1.279, 19.753], [5.323, 8.833, 19.786], [5.33, 5.063, 19.745], [2.668, 1.279, 19.753], [2.671, 8.833, 19.786], [2.664, 5.063, 19.744], [1.358, 1.294, 21.591], [1.334, 8.83, 21.634], [1.321, 5.059, 21.659], [6.636, 1.294, 21.59], [6.66, 8.83, 21.635], [6.672, 5.058, 21.658], [3.996, 1.292, 21.654], [3.997, 8.821, 21.684], [3.996, 5.068, 21.636], [7.999, 10.712, 21.673], [7.999, 6.932, 21.697], [8.0, 3.197, 21.619], [5.326, 10.716, 21.716], [5.347, 6.942, 21.655], [5.331, 3.187, 21.6], [2.668, 10.716, 21.716], [2.647, 6.943, 21.653], [2.662, 3.187, 21.601]]}, "structure_relaxed_in_r2scan": {"lattice_angstrom": [[8.005, 0.0, 0.0], [0.0, 11.32, 0.0], [-2.009, -0.479, 39.534]], "species": ["Cu", "Be", "Be", "Cu", "Be", "Be", "Cu", "Cu", "Cu", "Cu", "Cu", "Cu", "Be", "Be", "Be", "Be", "Cu", "Be", "Be", "Cu", "Be", "Be", "Be", "Cu", "Cu", "Be", "Be", "Be", "Cu", "Cu", "Cu", "Cu", "Cu", "Be", "Cu", "Be", "Cu", "Be", "Be", "Be", "Te", "Te", "Te", "Te", "Te", "Te", "Te", "Te", "Be", "Be", "Be", "Be", "Be", "Be", "Be", "Be", "Te", "Te", "Te", "Te", "Te", "Te", "Te", "Te", "Be", "Be", "Be", "Be", "Te", "Te", "Te", "Te", "Be", "Be", "Be", "Be", "Te", "Te", "Te", "Te", "Be", "Be", "Be", "Be", "Te", "Te", "Te", "Te", "Be", "Be", "Be", "Be", "Te", "Te", "Te", "Te", "Be", "Be", "Be", "Be", "Te", "Te", "Te", "Te", "Be", "Be", "Be", "Be", "Te", "Te", "Te", "Te", "Be", "Be", "Be", "Be", "Te", "Te", "Te", "Te", "Be", "Be", "Be", "Be", "Be", "Be", "Be", "Be", "Te", "Te", "Te", "Te", "Te", "Te", "Te", "Te", "Be", "Be", "Be", "Be", "Cu", "Cu", "Cu", "Be", "Cu", "Cu", "Cu", "Be", "Cu", "Be", "Be", "Be", "Be", "Cu", "Cu", "Be", "Be", "Be", "Be", "Be", "Be", "Cu", "Cu", "Be", "Be", "Cu", "Be", "Be", "Cu", "Cu", "Cu", "Be", "Cu", "Be", "Cu", "Cu", "Be", "Be", "Be", "Be", "Be", "Be", "Be", "Be", "Be", "Cu", "Cu", "Cu", "Cu", "Cu", "Cu", "Cu", "Cu", "Cu", "Be", "Be", "Be", "Be", "Be", "Be", "Be", "Be", "Be", "Cu", "Cu", "Cu", "Cu", "Cu", "Cu", "Cu", "Cu", "Cu", "Be", "Be", "Be", "Be", "Be", "Be", "Be", "Be", "Be", "Cu", "Cu", "Cu", "Cu", "Cu", "Cu", "Cu", "Cu", "Cu"], "cartesian_positions_angstrom": [[2.006, 1.765, -16.205], [6.008, 7.422, -16.066], [6.008, 3.593, -16.083], [2.006, 9.272, -16.082], [0.656, 3.633, -16.028], [3.357, 3.633, -16.027], [4.641, 9.291, -16.003], [7.376, 9.291, -16.003], [4.644, 1.718, -16.02], [7.373, 1.719, -16.02], [4.693, 5.509, -16.012], [7.324, 5.508, -16.012], [3.385, 7.386, -15.929], [0.627, 7.386, -15.929], [0.714, 11.176, -15.932], [3.298, 11.176, -15.932], [2.006, 5.532, -15.92], [6.009, 11.172, -15.867], [6.008, 9.342, -14.24], [2.006, 3.7, -14.206], [3.226, 1.756, -14.278], [0.786, 1.755, -14.278], [6.009, 1.674, -14.214], [7.26, 3.552, -14.211], [4.757, 3.551, -14.21], [3.219, 9.237, -14.194], [6.008, 5.533, -14.187], [0.793, 9.237, -14.194], [7.26, 7.444, -14.094], [4.757, 7.444, -14.094], [2.006, 7.347, -14.113], [7.391, 11.168, -14.056], [4.625, 11.168, -14.056], [0.552, 5.54, -14.09], [2.006, 11.252, -14.027], [3.46, 5.539, -14.09], [2.006, 2.161, -12.351], [6.008, 2.992, -12.215], [2.006, 8.506, -12.179], [6.007, 8.248, -12.088], [0.129, 4.239, -11.887], [3.882, 4.239, -11.887], [4.101, 9.855, -11.835], [7.915, 9.854, -11.836], [6.007, 1.491, -10.107], [2.005, 7.125, -10.063], [6.007, 7.018, -9.992], [2.004, 1.324, -9.951], [0.033, 5.711, -9.928], [3.976, 5.711, -9.928], [4.043, 11.381, -9.896], [7.971, 11.38, -9.897], [6.006, 2.831, -8.046], [2.003, 2.814, -8.019], [2.003, 8.5, -8.029], [6.006, 8.472, -8.004], [0.012, 4.238, -7.991], [3.994, 4.238, -7.991], [4.026, 9.892, -7.977], [7.985, 9.892, -7.977], [6.004, 7.075, -6.004], [6.004, 1.415, -6.004], [2.001, 7.075, -6.004], [2.001, 1.415, -6.004], [0.0, 0.0, -6.004], [0.0, 5.66, -6.004], [4.002, 0.0, -6.004], [4.002, 5.66, -6.004], [0.0, 9.905, -4.002], [0.0, 4.245, -4.002], [4.002, 9.905, -4.002], [4.002, 4.245, -4.002], [2.001, 2.83, -4.002], [2.001, 8.49, -4.002], [6.004, 2.83, -4.002], [6.004, 8.49, -4.002], [2.001, 1.415, -2.001], [2.001, 7.075, -2.001], [6.004, 1.415, -2.001], [6.004, 7.075, -2.001], [4.002, 5.66, -2.001], [4.002, 0.0, -2.001], [0.0, 5.66, -2.001], [0.0, 0.0, -2.001], [4.002, 4.245, 0.0], [4.002, 9.905, 0.0], [0.0, 4.245, 0.0], [0.0, 9.905, 0.0], [6.004, 8.49, 0.0], [6.004, 2.83, 0.0], [2.001, 8.49, 0.0], [2.001, 2.83, 0.0], [6.004, 7.075, 2.001], [6.004, 1.415, 2.001], [2.001, 7.075, 2.001], [2.001, 1.415, 2.001], [0.0, 0.0, 2.001], [0.0, 5.66, 2.001], [4.002, 0.0, 2.001], [4.002, 5.66, 2.001], [0.0, 9.905, 4.002], [0.0, 4.245, 4.002], [4.002, 9.905, 4.002], [4.002, 4.245, 4.002], [2.001, 2.83, 4.002], [2.001, 8.49, 4.002], [6.004, 2.83, 4.002], [6.004, 8.49, 4.002], [2.001, 1.415, 6.004], [2.001, 7.075, 6.004], [6.004, 1.415, 6.004], [6.004, 7.075, 6.004], [4.002, 5.66, 6.004], [4.002, 0.0, 6.004], [0.0, 5.66, 6.004], [0.0, 0.0, 6.004], [8.004, 4.256, 7.976], [4.001, 4.199, 7.988], [8.004, 9.875, 7.982], [4.001, 9.95, 8.002], [5.974, 8.5, 8.011], [2.029, 8.5, 8.011], [6.023, 2.816, 8.024], [1.979, 2.816, 8.024], [8.003, 5.834, 9.818], [4.001, 5.619, 9.94], [4.001, 11.468, 9.932], [8.003, 11.274, 9.96], [2.066, 7.073, 10.005], [5.935, 7.073, 10.005], [6.066, 1.42, 10.052], [1.935, 1.42, 10.052], [8.002, 4.481, 11.811], [4.0, 10.005, 11.864], [8.002, 9.67, 11.847], [4.0, 4.07, 11.93], [1.764, 2.75, 12.135], [6.236, 2.75, 12.135], [2.12, 8.325, 12.153], [5.879, 8.325, 12.153], [8.002, 2.958, 13.986], [2.571, 6.969, 14.03], [5.428, 6.968, 14.03], [4.0, 8.666, 14.122], [8.002, 6.92, 14.11], [2.713, 10.671, 14.172], [5.287, 10.672, 14.172], [3.999, 5.137, 14.152], [8.002, 10.77, 14.122], [1.462, 1.267, 14.123], [6.538, 1.267, 14.124], [6.755, 5.007, 14.196], [1.244, 5.007, 14.196], [2.664, 3.137, 14.159], [5.335, 3.138, 14.159], [6.685, 8.807, 14.246], [1.314, 8.807, 14.246], [4.0, 1.268, 14.255], [4.0, 6.898, 15.856], [1.341, 10.694, 15.945], [6.658, 10.694, 15.946], [2.648, 5.053, 15.939], [5.352, 5.053, 15.939], [6.714, 3.162, 15.955], [1.285, 3.162, 15.955], [8.002, 1.234, 15.957], [1.314, 6.931, 15.978], [6.685, 6.931, 15.978], [5.302, 8.824, 16.042], [2.697, 8.824, 16.042], [8.002, 5.055, 16.047], [4.0, 10.719, 16.065], [8.002, 8.824, 16.041], [4.0, 3.182, 15.993], [5.346, 1.266, 16.053], [2.654, 1.266, 16.054], [1.348, 5.054, 17.879], [1.302, 1.283, 17.89], [1.338, 8.805, 17.915], [6.651, 5.054, 17.879], [6.698, 1.283, 17.89], [6.661, 8.805, 17.915], [4.0, 5.032, 17.852], [4.0, 1.273, 17.895], [4.0, 8.842, 17.936], [8.002, 3.177, 17.868], [8.002, 10.712, 17.868], [8.002, 6.938, 17.882], [5.34, 3.163, 17.864], [5.359, 10.704, 17.888], [5.304, 6.927, 17.836], [2.659, 3.163, 17.864], [2.64, 10.704, 17.888], [2.695, 6.927, 17.836], [1.332, 3.155, 19.728], [1.346, 10.708, 19.788], [1.335, 6.942, 19.745], [6.667, 3.155, 19.728], [6.653, 10.708, 19.788], [6.664, 6.942, 19.745], [4.0, 3.162, 19.736], [4.0, 10.704, 19.79], [4.0, 6.938, 19.775], [8.002, 1.259, 19.767], [8.002, 8.825, 19.765], [8.002, 5.048, 19.776], [5.321, 1.271, 19.733], [5.331, 8.826, 19.768], [5.335, 5.05, 19.755], [2.678, 1.271, 19.733], [2.669, 8.826, 19.768], [2.664, 5.051, 19.754], [1.39, 1.272, 21.568], [1.35, 8.821, 21.608], [1.323, 5.034, 21.659], [6.609, 1.272, 21.568], [6.649, 8.821, 21.608], [6.676, 5.034, 21.659], [4.0, 1.274, 21.637], [4.0, 8.793, 21.652], [4.0, 5.057, 21.627], [8.002, 10.69, 21.65], [8.002, 6.906, 21.692], [8.002, 3.166, 21.614], [5.323, 10.696, 21.701], [5.366, 6.92, 21.649], [5.337, 3.174, 21.602], [2.676, 10.696, 21.701], [2.632, 6.921, 21.649], [2.662, 3.174, 21.602]]}}, {"contact_face": "(100)", "contact_strains_percent": [5.9, -0.2], "area_angstrom2": 45.3, "formula": "Be58Cu38Te30", "electron_barrier_eV": 1.8, "hole_barrier_eV": 0.6, "interface_energy_J_per_m2": 1.6, "rough_electron_barriers_at_the_semiconductors_upper_and_lower_faces_from_the_field_in_its_middle_eV": [1.62, 1.99], "k_mesh": [6, 4, 1], "largest_force_eV_per_angstrom": 0.035, "relaxation_settled": true, "thickest_mixed_layer_angstrom": 0.6, "contact_atoms": 68, "contact_atoms_over_3.6_angstrom_from_the_semiconductors": 49, "structure_from_the_learned_potential": {"lattice_angstrom": [[0.0, 5.66, 0.0], [-8.005, 0.0, 0.0], [1.788, 2.674, 44.989]], "species": ["Cu", "Cu", "Cu", "Cu", "Cu", "Cu", "Be", "Be", "Be", "Be", "Be", "Be", "Cu", "Cu", "Cu", "Cu", "Cu", "Cu", "Be", "Cu", "Te", "Te", "Te", "Te", "Be", "Be", "Te", "Te", "Be", "Be", "Be", "Be", "Te", "Te", "Te", "Te", "Be", "Be", "Te", "Te", "Be", "Be", "Te", "Te", "Be", "Be", "Te", "Te", "Be", "Be", "Te", "Te", "Be", "Be", "Te", "Te", "Be", "Be", "Te", "Te", "Be", "Be", "Te", "Te", "Be", "Be", "Be", "Te", "Be", "Te", "Be", "Be", "Te", "Te", "Te", "Be", "Te", "Cu", "Cu", "Cu", "Cu", "Cu", "Cu", "Cu", "Be", "Be", "Be", "Be", "Be", "Be", "Cu", "Cu", "Cu", "Cu", "Cu", "Cu", "Be", "Be", "Be", "Be", "Be", "Be", "Cu", "Cu", "Cu", "Cu", "Cu", "Cu", "Be", "Be", "Be", "Be", "Be", "Be", "Cu", "Cu", "Cu", "Cu", "Cu", "Cu", "Be", "Be", "Be", "Be", "Be", "Be"], "cartesian_positions_angstrom": [[-3.998, 3.188, -18.699], [-6.655, 0.398, -18.69], [-1.343, 0.398, -18.688], [-1.343, 3.234, -18.682], [-6.654, 3.235, -18.683], [-3.997, 0.432, -18.677], [-5.333, 1.838, -17.434], [-2.666, 1.84, -17.431], [-5.245, 4.61, -17.413], [-2.754, 4.608, -17.41], [0.004, 1.841, -17.404], [0.001, 4.612, -17.376], [-6.632, 0.307, -16.2], [-1.367, 0.307, -16.198], [-6.658, 3.324, -16.081], [-1.342, 3.321, -16.077], [-4.001, 0.37, -16.035], [-4.002, 3.225, -15.997], [0.004, 1.749, -15.027], [0.006, 4.894, -14.492], [-5.773, 1.747, -14.164], [-2.221, 1.742, -14.16], [-3.998, 4.385, -12.073], [0.006, 4.238, -12.026], [-5.926, 2.978, -11.841], [-2.07, 2.977, -11.844], [-5.99, 1.411, -10.0], [-2.006, 1.412, -10.0], [0.003, 5.687, -10.036], [-3.999, 5.638, -10.011], [-2.0, 2.834, -8.002], [-6.002, 2.834, -8.003], [0.003, 4.254, -8.017], [-4.0, 4.245, -7.995], [-6.004, 1.415, -6.004], [-2.001, 1.415, -6.004], [-4.002, 0.0, -6.004], [0.0, 0.0, -6.004], [-4.002, 4.245, -4.002], [0.0, 4.245, -4.002], [-2.001, 2.83, -4.002], [-6.004, 2.83, -4.002], [-2.001, 1.415, -2.001], [-6.004, 1.415, -2.001], [0.0, 0.0, -2.001], [-4.002, 0.0, -2.001], [0.0, 4.245, 0.0], [-4.002, 4.245, 0.0], [-6.004, 2.83, 0.0], [-2.001, 2.83, 0.0], [-6.004, 1.415, 2.001], [-2.001, 1.415, 2.001], [-4.002, 0.0, 2.001], [0.0, 0.0, 2.001], [-4.002, 4.245, 4.002], [0.0, 4.245, 4.002], [-2.001, 2.83, 4.002], [-6.004, 2.83, 4.002], [-2.001, 1.415, 6.004], [-6.004, 1.415, 6.004], [0.0, 0.0, 6.004], [-4.002, 0.0, 6.004], [-4.01, 4.241, 8.012], [-8.003, 4.253, 8.023], [-2.002, 2.838, 7.979], [-6.01, 2.827, 8.003], [-4.021, 5.658, 10.005], [-2.017, 1.399, 9.957], [-0.003, 5.667, 10.039], [-6.003, 1.415, 10.022], [-1.987, 2.919, 11.817], [-6.013, 2.858, 11.972], [-7.986, 4.24, 12.039], [-4.019, 4.279, 12.048], [-1.929, 1.515, 13.832], [-3.876, 5.757, 14.014], [-5.989, 1.571, 14.168], [-0.865, 4.695, 14.444], [-2.173, 3.045, 15.936], [-7.51, 3.132, 15.948], [-4.885, 3.153, 15.972], [-7.449, 0.251, 16.009], [-2.349, 0.185, 16.02], [-4.86, 5.79, 16.075], [-0.855, 4.502, 17.143], [-3.551, 4.425, 17.283], [-0.868, 1.639, 17.315], [-3.553, 1.696, 17.334], [-6.205, 1.696, 17.339], [-6.219, 4.455, 17.345], [-2.179, 3.086, 18.542], [-2.209, 0.228, 18.55], [-7.564, 3.077, 18.56], [-7.545, 0.238, 18.558], [-4.885, 0.258, 18.589], [-4.881, 3.06, 18.589], [-3.545, 4.48, 19.847], [-0.868, 4.496, 19.851], [-6.216, 4.48, 19.862], [-3.521, 1.664, 19.857], [-0.88, 1.648, 19.854], [-6.227, 1.664, 19.872], [-2.203, 3.083, 21.14], [-7.553, 3.078, 21.156], [-4.876, 3.074, 21.157], [-2.21, 0.233, 21.137], [-7.544, 0.237, 21.15], [-4.876, 0.242, 21.149], [-3.546, 4.485, 22.438], [-0.871, 4.489, 22.444], [-6.212, 4.485, 22.441], [-3.538, 1.659, 22.424], [-0.877, 1.654, 22.423], [-6.214, 1.659, 22.428], [-2.208, 3.068, 23.712], [-7.546, 3.064, 23.733], [-4.878, 3.065, 23.73], [-2.21, 0.245, 23.706], [-7.544, 0.251, 23.726], [-4.878, 0.251, 23.723], [-3.55, 4.485, 24.991], [-0.868, 4.486, 24.992], [-6.211, 4.491, 25.028], [-3.523, 1.657, 25.021], [-0.896, 1.655, 25.021], [-6.212, 1.655, 25.024]]}, "structure_relaxed_in_r2scan": {"lattice_angstrom": [[0.0, 5.66, 0.0], [-8.005, 0.0, 0.0], [1.788, 2.675, 44.882]], "species": ["Cu", "Cu", "Cu", "Cu", "Cu", "Cu", "Be", "Be", "Be", "Be", "Be", "Be", "Cu", "Cu", "Cu", "Cu", "Cu", "Cu", "Be", "Cu", "Te", "Te", "Te", "Te", "Be", "Be", "Te", "Te", "Be", "Be", "Be", "Be", "Te", "Te", "Te", "Te", "Be", "Be", "Te", "Te", "Be", "Be", "Te", "Te", "Be", "Be", "Te", "Te", "Be", "Be", "Te", "Te", "Be", "Be", "Te", "Te", "Be", "Be", "Te", "Te", "Be", "Be", "Te", "Te", "Be", "Be", "Be", "Te", "Be", "Te", "Be", "Be", "Te", "Te", "Te", "Be", "Te", "Cu", "Cu", "Cu", "Cu", "Cu", "Cu", "Cu", "Be", "Be", "Be", "Be", "Be", "Be", "Cu", "Cu", "Cu", "Cu", "Cu", "Cu", "Be", "Be", "Be", "Be", "Be", "Be", "Cu", "Cu", "Cu", "Cu", "Cu", "Cu", "Be", "Be", "Be", "Be", "Be", "Be", "Cu", "Cu", "Cu", "Cu", "Cu", "Cu", "Be", "Be", "Be", "Be", "Be", "Be"], "cartesian_positions_angstrom": [[-3.995, 3.167, -18.654], [-6.661, 0.386, -18.654], [-1.331, 0.384, -18.656], [-1.33, 3.24, -18.655], [-6.666, 3.237, -18.656], [-3.998, 0.441, -18.621], [-5.358, 1.842, -17.438], [-2.634, 1.837, -17.436], [-5.244, 4.596, -17.421], [-2.756, 4.599, -17.422], [0.005, 1.836, -17.39], [0.008, 4.61, -17.377], [-6.619, 0.279, -16.189], [-1.379, 0.276, -16.19], [-6.657, 3.335, -16.076], [-1.337, 3.339, -16.081], [-3.999, 0.36, -16.039], [-3.997, 3.219, -15.994], [0.002, 1.758, -15.096], [0.002, 4.881, -14.495], [-5.792, 1.729, -14.176], [-2.213, 1.738, -14.185], [-4.001, 4.392, -12.069], [0.001, 4.253, -12.025], [-5.932, 2.999, -11.832], [-2.071, 3.0, -11.834], [-5.99, 1.42, -10.007], [-2.012, 1.42, -10.008], [0.001, 5.697, -10.033], [-4.001, 5.646, -10.006], [-1.999, 2.839, -8.004], [-6.005, 2.839, -8.003], [0.0, 4.261, -8.022], [-4.002, 4.247, -7.995], [-6.004, 1.415, -6.004], [-2.001, 1.415, -6.004], [-4.002, 0.0, -6.004], [0.0, 0.0, -6.004], [-4.002, 4.245, -4.002], [0.0, 4.245, -4.002], [-2.001, 2.83, -4.002], [-6.004, 2.83, -4.002], [-2.001, 1.415, -2.001], [-6.004, 1.415, -2.001], [0.0, 0.0, -2.001], [-4.002, 0.0, -2.001], [0.0, 4.245, 0.0], [-4.002, 4.245, 0.0], [-6.004, 2.83, 0.0], [-2.001, 2.83, 0.0], [-6.004, 1.415, 2.001], [-2.001, 1.415, 2.001], [-4.002, 0.0, 2.001], [0.0, 0.0, 2.001], [-4.002, 4.245, 4.002], [0.0, 4.245, 4.002], [-2.001, 2.83, 4.002], [-6.004, 2.83, 4.002], [-2.001, 1.415, 6.004], [-6.004, 1.415, 6.004], [0.0, 0.0, 6.004], [-4.002, 0.0, 6.004], [-4.016, 4.242, 8.012], [-8.009, 4.252, 8.022], [-2.007, 2.835, 7.989], [-6.016, 2.826, 8.011], [-4.026, 5.657, 10.013], [-2.025, 1.401, 9.974], [-0.011, 5.664, 10.044], [-6.012, 1.413, 10.031], [-2.004, 2.909, 11.852], [-6.02, 2.868, 11.977], [-8.009, 4.236, 12.046], [-4.026, 4.285, 12.055], [-1.961, 1.512, 13.892], [-3.892, 5.719, 14.053], [-5.99, 1.596, 14.2], [-0.785, 4.697, 14.485], [-2.159, 3.074, 15.966], [-7.508, 3.13, 15.984], [-4.871, 3.164, 15.994], [-7.436, 0.267, 16.045], [-2.332, 0.153, 16.036], [-4.846, 5.784, 16.087], [-0.83, 4.515, 17.208], [-3.552, 4.434, 17.321], [-0.878, 1.623, 17.361], [-3.524, 1.692, 17.364], [-6.193, 1.683, 17.391], [-6.214, 4.468, 17.415], [-2.169, 3.09, 18.537], [-2.214, 0.223, 18.555], [-7.564, 3.069, 18.55], [-7.543, 0.242, 18.574], [-4.865, 0.261, 18.587], [-4.865, 3.056, 18.574], [-3.545, 4.473, 19.832], [-0.86, 4.494, 19.832], [-6.206, 4.471, 19.846], [-3.516, 1.67, 19.854], [-0.873, 1.651, 19.851], [-6.227, 1.674, 19.848], [-2.198, 3.084, 21.11], [-7.551, 3.08, 21.124], [-4.872, 3.069, 21.123], [-2.206, 0.227, 21.107], [-7.537, 0.231, 21.127], [-4.876, 0.245, 21.12], [-3.549, 4.481, 22.411], [-0.868, 4.483, 22.417], [-6.204, 4.476, 22.418], [-3.526, 1.659, 22.394], [-0.88, 1.655, 22.392], [-6.214, 1.664, 22.39], [-2.208, 3.071, 23.691], [-7.551, 3.06, 23.701], [-4.868, 3.055, 23.701], [-2.206, 0.237, 23.675], [-7.545, 0.251, 23.694], [-4.873, 0.254, 23.689], [-3.552, 4.485, 24.954], [-0.864, 4.484, 24.956], [-6.209, 4.484, 24.962], [-3.504, 1.652, 24.979], [-0.911, 1.653, 24.978], [-6.21, 1.657, 24.961]]}}, {"contact_face": "(100)", "contact_strains_percent": [0.4, -5.3], "area_angstrom2": 68.0, "formula": "Be79Cu50Te39", "electron_barrier_eV": 1.36, "hole_barrier_eV": 1.05, "interface_energy_J_per_m2": 1.66, "k_mesh": [6, 2, 1], "largest_force_eV_per_angstrom": 0.041, "relaxation_settled": true, "thickest_mixed_layer_angstrom": 0.0, "contact_atoms": 90, "contact_atoms_over_3.6_angstrom_from_the_semiconductors": 66, "structure_from_the_learned_potential": {"lattice_angstrom": [[0.0, 5.66, 0.0], [-12.007, 0.0, 0.0], [-5.237, 2.268, 39.414]], "species": ["Cu", "Cu", "Cu", "Cu", "Cu", "Cu", "Cu", "Cu", "Cu", "Cu", "Be", "Be", "Be", "Be", "Be", "Be", "Be", "Be", "Be", "Be", "Cu", "Cu", "Cu", "Cu", "Cu", "Cu", "Cu", "Cu", "Cu", "Cu", "Be", "Be", "Be", "Te", "Te", "Te", "Te", "Te", "Te", "Be", "Be", "Be", "Be", "Be", "Be", "Te", "Te", "Te", "Te", "Te", "Te", "Be", "Be", "Be", "Te", "Te", "Te", "Be", "Be", "Be", "Te", "Te", "Te", "Be", "Be", "Be", "Te", "Te", "Te", "Be", "Be", "Be", "Te", "Te", "Te", "Be", "Be", "Be", "Te", "Te", "Te", "Be", "Be", "Be", "Te", "Te", "Te", "Be", "Be", "Be", "Te", "Te", "Te", "Be", "Be", "Be", "Be", "Be", "Be", "Te", "Te", "Te", "Te", "Te", "Te", "Be", "Be", "Be", "Cu", "Cu", "Cu", "Cu", "Cu", "Cu", "Cu", "Cu", "Cu", "Cu", "Be", "Be", "Be", "Be", "Be", "Be", "Be", "Be", "Be", "Be", "Cu", "Cu", "Cu", "Cu", "Cu", "Cu", "Cu", "Cu", "Cu", "Cu", "Be", "Be", "Be", "Be", "Be", "Be", "Be", "Be", "Be", "Be", "Cu", "Cu", "Cu", "Cu", "Cu", "Cu", "Cu", "Cu", "Cu", "Cu", "Be", "Be", "Be", "Be", "Be", "Be", "Be", "Be", "Be", "Be"], "cartesian_positions_angstrom": [[-9.664, 1.539, -16.975], [-6.038, 0.455, -16.968], [-0.06, 0.386, -16.948], [-7.238, 2.703, -16.944], [-2.464, 4.952, -16.926], [-3.637, 1.551, -16.926], [-1.254, 2.648, -16.908], [-8.436, 4.959, -16.919], [-10.877, 3.782, -16.895], [-4.828, 3.829, -16.898], [-9.042, 3.228, -15.572], [-0.699, 4.382, -15.546], [-10.259, 5.522, -15.558], [-6.628, 4.431, -15.562], [-7.841, 1.032, -15.552], [-3.02, 3.242, -15.525], [-11.453, 2.02, -15.513], [-4.275, 5.559, -15.508], [-5.444, 2.106, -15.505], [-1.825, 0.929, -15.462], [-10.795, 3.757, -14.203], [-8.447, 5.014, -14.212], [-9.647, 1.57, -14.169], [-4.929, 3.798, -14.174], [-1.253, 2.62, -14.146], [-6.06, 0.504, -14.109], [-7.248, 2.697, -14.113], [-3.579, 1.588, -14.086], [-2.503, 4.919, -14.065], [-0.006, 0.36, -14.044], [-5.952, 2.782, -12.128], [-10.0, 2.811, -12.101], [-2.072, 2.781, -12.007], [-0.055, 4.241, -11.961], [-7.997, 4.171, -11.839], [-3.967, 4.254, -11.806], [-10.014, 1.387, -10.091], [-5.995, 1.426, -10.054], [-1.992, 1.394, -10.007], [-12.003, 5.675, -9.935], [-7.982, 5.696, -9.936], [-4.018, 5.723, -9.874], [-10.001, 2.804, -8.031], [-6.008, 2.828, -8.01], [-1.995, 2.827, -7.996], [-11.997, 4.227, -8.003], [-8.007, 4.241, -7.997], [-4.002, 4.232, -7.978], [-2.001, 1.415, -6.004], [-10.006, 1.415, -6.004], [-6.004, 1.415, -6.004], [0.0, 0.0, -6.004], [-8.005, 0.0, -6.004], [-4.002, 0.0, -6.004], [0.0, 4.245, -4.002], [-8.005, 4.245, -4.002], [-4.002, 4.245, -4.002], [-10.006, 2.83, -4.002], [-6.004, 2.83, -4.002], [-2.001, 2.83, -4.002], [-10.006, 1.415, -2.001], [-6.004, 1.415, -2.001], [-2.001, 1.415, -2.001], [-8.005, 0.0, -2.001], [-4.002, 0.0, -2.001], [0.0, 0.0, -2.001], [-8.005, 4.245, 0.0], [-4.002, 4.245, 0.0], [0.0, 4.245, 0.0], [-6.004, 2.83, 0.0], [-2.001, 2.83, 0.0], [-10.006, 2.83, 0.0], [-6.004, 1.415, 2.001], [-2.001, 1.415, 2.001], [-10.006, 1.415, 2.001], [-4.002, 0.0, 2.001], [0.0, 0.0, 2.001], [-8.005, 0.0, 2.001], [-4.002, 4.245, 4.002], [0.0, 4.245, 4.002], [-8.005, 4.245, 4.002], [-2.001, 2.83, 4.002], [-10.006, 2.83, 4.002], [-6.004, 2.83, 4.002], [-2.001, 1.415, 6.004], [-10.006, 1.415, 6.004], [-6.004, 1.415, 6.004], [0.0, 0.0, 6.004], [-8.005, 0.0, 6.004], [-4.002, 0.0, 6.004], [-8.01, 4.232, 7.979], [-0.008, 4.24, 7.997], [-3.997, 4.226, 8.002], [-6.004, 2.825, 7.996], [-10.016, 2.827, 8.01], [-2.002, 2.803, 8.032], [-8.033, 5.716, 9.88], [-4.005, 5.676, 9.932], [-11.996, 5.695, 9.935], [-6.005, 1.389, 10.003], [-10.007, 1.424, 10.053], [-2.018, 1.39, 10.093], [-7.982, 4.241, 11.808], [-12.009, 4.172, 11.839], [-4.073, 4.243, 11.956], [-6.078, 2.781, 11.995], [-2.006, 2.817, 12.106], [-9.97, 2.768, 12.135], [-4.048, 0.364, 14.046], [-6.538, 4.925, 14.066], [-7.618, 1.594, 14.083], [-10.101, 0.514, 14.105], [-11.29, 2.703, 14.11], [-5.288, 2.624, 14.147], [-8.965, 3.804, 14.169], [-1.681, 1.576, 14.169], [-0.485, 5.019, 14.206], [-2.83, 3.762, 14.205], [-5.864, 0.934, 15.458], [-9.481, 2.112, 15.495], [-8.313, 5.564, 15.497], [-3.484, 2.026, 15.513], [-7.053, 3.243, 15.52], [-11.883, 1.037, 15.544], [-10.667, 4.438, 15.552], [-4.737, 4.385, 15.546], [-2.292, 5.528, 15.555], [-1.076, 3.235, 15.567], [-8.864, 3.832, 16.885], [-2.909, 3.791, 16.898], [-5.29, 2.65, 16.91], [-0.468, 4.968, 16.914], [-7.674, 1.552, 16.922], [-11.276, 2.71, 16.934], [-6.501, 4.953, 16.923], [-4.098, 0.391, 16.95], [-10.075, 0.459, 16.954], [-1.695, 1.547, 16.972], [-11.882, 1.003, 18.316], [-10.668, 4.401, 18.303], [-9.467, 2.155, 18.312], [-2.286, 5.48, 18.307], [-1.087, 3.272, 18.308], [-5.89, 0.971, 18.324], [-4.701, 4.349, 18.311], [-3.498, 2.111, 18.322], [-8.284, 5.51, 18.311], [-7.082, 3.25, 18.308], [-0.476, 4.962, 19.709], [-11.28, 2.708, 19.704], [-10.078, 0.44, 19.688], [-2.889, 3.807, 19.726], [-1.684, 1.551, 19.688], [-6.491, 4.938, 19.714], [-5.29, 2.663, 19.71], [-4.09, 0.399, 19.701], [-8.878, 3.827, 19.716], [-7.686, 1.55, 19.697], [-11.87, 1.006, 21.096], [-10.665, 4.418, 21.087], [-9.483, 2.121, 21.093], [-2.286, 5.53, 21.103], [-1.079, 3.255, 21.087], [-5.898, 0.957, 21.107], [-4.701, 4.37, 21.095], [-3.486, 2.079, 21.105], [-8.282, 5.523, 21.102], [-7.087, 3.238, 21.089]]}, "structure_relaxed_in_r2scan": {"lattice_angstrom": [[0.0, 5.66, 0.0], [-12.007, 0.0, 0.0], [-5.224, 2.275, 39.318]], "species": ["Cu", "Cu", "Cu", "Cu", "Cu", "Cu", "Cu", "Cu", "Cu", "Cu", "Be", "Be", "Be", "Be", "Be", "Be", "Be", "Be", "Be", "Be", "Cu", "Cu", "Cu", "Cu", "Cu", "Cu", "Cu", "Cu", "Cu", "Cu", "Be", "Be", "Be", "Te", "Te", "Te", "Te", "Te", "Te", "Be", "Be", "Be", "Be", "Be", "Be", "Te", "Te", "Te", "Te", "Te", "Te", "Be", "Be", "Be", "Te", "Te", "Te", "Be", "Be", "Be", "Te", "Te", "Te", "Be", "Be", "Be", "Te", "Te", "Te", "Be", "Be", "Be", "Te", "Te", "Te", "Be", "Be", "Be", "Te", "Te", "Te", "Be", "Be", "Be", "Te", "Te", "Te", "Be", "Be", "Be", "Te", "Te", "Te", "Be", "Be", "Be", "Be", "Be", "Be", "Te", "Te", "Te", "Te", "Te", "Te", "Be", "Be", "Be", "Cu", "Cu", "Cu", "Cu", "Cu", "Cu", "Cu", "Cu", "Cu", "Cu", "Be", "Be", "Be", "Be", "Be", "Be", "Be", "Be", "Be", "Be", "Cu", "Cu", "Cu", "Cu", "Cu", "Cu", "Cu", "Cu", "Cu", "Cu", "Be", "Be", "Be", "Be", "Be", "Be", "Be", "Be", "Be", "Be", "Cu", "Cu", "Cu", "Cu", "Cu", "Cu", "Cu", "Cu", "Cu", "Cu", "Be", "Be", "Be", "Be", "Be", "Be", "Be", "Be", "Be", "Be"], "cartesian_positions_angstrom": [[-9.676, 1.546, -16.927], [-6.052, 0.472, -16.931], [-0.058, 0.383, -16.913], [-7.227, 2.709, -16.893], [-2.476, 4.953, -16.887], [-3.635, 1.545, -16.884], [-1.265, 2.641, -16.883], [-8.435, 4.956, -16.871], [-10.873, 3.781, -16.842], [-4.839, 3.822, -16.866], [-9.036, 3.228, -15.545], [-0.716, 4.369, -15.548], [-10.252, 5.52, -15.545], [-6.621, 4.458, -15.552], [-7.866, 1.041, -15.544], [-3.029, 3.252, -15.541], [-11.469, 2.02, -15.502], [-4.306, 5.544, -15.512], [-5.413, 2.106, -15.496], [-1.815, 0.919, -15.478], [-10.799, 3.755, -14.2], [-8.444, 5.03, -14.198], [-9.668, 1.568, -14.153], [-4.939, 3.798, -14.167], [-1.254, 2.603, -14.165], [-6.077, 0.523, -14.1], [-7.262, 2.697, -14.111], [-3.562, 1.592, -14.098], [-2.5, 4.912, -14.059], [-0.008, 0.347, -14.052], [-5.936, 2.75, -12.169], [-9.984, 2.814, -12.146], [-2.072, 2.773, -12.047], [-0.055, 4.25, -11.967], [-7.98, 4.167, -11.852], [-3.958, 4.275, -11.826], [-10.008, 1.394, -10.094], [-5.985, 1.428, -10.05], [-1.993, 1.406, -10.007], [-12.001, 5.685, -9.952], [-7.975, 5.697, -9.953], [-4.008, 5.724, -9.884], [-10.002, 2.808, -8.049], [-6.005, 2.833, -8.024], [-1.994, 2.831, -8.01], [-11.998, 4.233, -7.999], [-8.006, 4.243, -7.994], [-4.0, 4.236, -7.97], [-2.001, 1.415, -6.004], [-10.006, 1.415, -6.004], [-6.004, 1.415, -6.004], [0.0, 0.0, -6.004], [-8.005, 0.0, -6.004], [-4.002, 0.0, -6.004], [0.0, 4.245, -4.002], [-8.005, 4.245, -4.002], [-4.002, 4.245, -4.002], [-10.006, 2.83, -4.002], [-6.004, 2.83, -4.002], [-2.001, 2.83, -4.002], [-10.006, 1.415, -2.001], [-6.004, 1.415, -2.001], [-2.001, 1.415, -2.001], [-8.005, 0.0, -2.001], [-4.002, 0.0, -2.001], [0.0, 0.0, -2.001], [-8.005, 4.245, 0.0], [-4.002, 4.245, 0.0], [0.0, 4.245, 0.0], [-6.004, 2.83, 0.0], [-2.001, 2.83, 0.0], [-10.006, 2.83, 0.0], [-6.004, 1.415, 2.001], [-2.001, 1.415, 2.001], [-10.006, 1.415, 2.001], [-4.002, 0.0, 2.001], [0.0, 0.0, 2.001], [-8.005, 0.0, 2.001], [-4.002, 4.245, 4.002], [0.0, 4.245, 4.002], [-8.005, 4.245, 4.002], [-2.001, 2.83, 4.002], [-10.006, 2.83, 4.002], [-6.004, 2.83, 4.002], [-2.001, 1.415, 6.004], [-10.006, 1.415, 6.004], [-6.004, 1.415, 6.004], [0.0, 0.0, 6.004], [-8.005, 0.0, 6.004], [-4.002, 0.0, 6.004], [-8.016, 4.233, 7.976], [-0.014, 4.239, 7.997], [-4.006, 4.228, 8.002], [-6.009, 2.827, 8.013], [-10.02, 2.828, 8.027], [-2.01, 2.803, 8.051], [-8.036, 5.716, 9.893], [-4.023, 5.674, 9.959], [-12.003, 5.688, 9.96], [-6.02, 1.398, 10.011], [-10.014, 1.42, 10.056], [-2.03, 1.384, 10.097], [-8.0, 4.254, 11.835], [-12.026, 4.154, 11.862], [-4.095, 4.239, 11.984], [-6.114, 2.752, 12.058], [-2.018, 2.794, 12.151], [-9.975, 2.744, 12.177], [-4.035, 0.362, 14.06], [-6.526, 4.928, 14.063], [-7.583, 1.616, 14.117], [-10.104, 0.532, 14.112], [-11.294, 2.709, 14.12], [-5.278, 2.618, 14.172], [-8.966, 3.813, 14.186], [-1.687, 1.581, 14.168], [-0.474, 5.039, 14.211], [-2.818, 3.766, 14.217], [-5.843, 0.926, 15.487], [-9.443, 2.11, 15.512], [-8.318, 5.565, 15.521], [-3.491, 2.026, 15.514], [-7.054, 3.279, 15.559], [-11.894, 1.058, 15.552], [-10.666, 4.461, 15.562], [-4.74, 4.383, 15.561], [-2.286, 5.537, 15.561], [-1.047, 3.242, 15.57], [-8.863, 3.834, 16.858], [-2.9, 3.791, 16.854], [-5.287, 2.65, 16.896], [-0.458, 4.976, 16.894], [-7.653, 1.558, 16.903], [-11.255, 2.72, 16.912], [-6.496, 4.965, 16.924], [-4.091, 0.396, 16.943], [-10.078, 0.475, 16.946], [-1.699, 1.557, 16.947], [-11.886, 1.015, 18.292], [-10.649, 4.406, 18.272], [-9.459, 2.166, 18.289], [-2.271, 5.473, 18.272], [-1.088, 3.287, 18.282], [-5.88, 0.975, 18.315], [-4.696, 4.355, 18.287], [-3.492, 2.129, 18.299], [-8.286, 5.51, 18.285], [-7.074, 3.263, 18.287], [-0.469, 4.971, 19.692], [-11.277, 2.72, 19.665], [-10.076, 0.45, 19.645], [-2.88, 3.814, 19.714], [-1.68, 1.556, 19.634], [-6.488, 4.945, 19.697], [-5.278, 2.668, 19.678], [-4.075, 0.405, 19.654], [-8.87, 3.831, 19.691], [-7.682, 1.555, 19.649], [-11.853, 1.025, 21.06], [-10.654, 4.427, 21.035], [-9.486, 2.123, 21.052], [-2.278, 5.542, 21.06], [-1.08, 3.257, 21.047], [-5.893, 0.967, 21.071], [-4.701, 4.388, 21.049], [-3.467, 2.08, 21.07], [-8.28, 5.535, 21.058], [-7.072, 3.23, 21.039]]}}], "notes_on_the_results": {"notes": ["the search could add or remove atoms at the chemical potentials given, as if from a reservoir, and the interface energy includes what that gained; had the two crystals been their only source, with pure elements left over, the same cells would give 1.73 J/m², or less if those elements reacted in turn"]}, "run_times": ["structure search with the learned potential PET-MAD, 8 runs (116 to 234 atoms): 422 to 1,449 s each on 16 vCPUs (AMD EPYC, Intel Xeon).", "r²SCAN relaxation in our DFT code, 4 runs (126 to 230 atoms): 124 to 317 s each on 16 vCPUs (AMD EPYC, Intel Xeon).", "r²SCAN single point in our DFT code (230 atoms): 287 s on 60 vCPUs (AMD EPYC).", "r²SCAN single point in our DFT code (230 atoms): 131 s on 60 vCPUs (AMD EPYC).", "r²SCAN single point in our DFT code, 2 runs (126 to 168 atoms): 192 to 205 s each on 16 vCPUs (AMD EPYC, Intel Xeon)."]}